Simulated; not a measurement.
{"formula": "Sr2InRuO6", "space_group": "P2_1/c", "property": "Bader charges", "method": {"name": "r²SCAN, with Bader's analysis of the density", "program": "our DFT code", "known_error": "In our tests on over 100 crystals, our DFT code's and VASP's mean charges of an element differed by 0.01 e in the median, and by about 0.3 e at most, in perchlorates, where our DFT code's match a calculation with all the electrons."}, "notes": ["A Bader charge is not an oxidation state: in a salt it's usually smaller, and in an alloy it also counts how the atoms share the space.", "Our own script averages the atoms' charges, and gives any maximum of the density on a bond between two like atoms of a non-metal or metalloid to those atoms.", "The remaining notes are on the crystal's structure and ground state.", "r²SCAN can choose the wrong magnetic order, or give one to a crystal that really has none."], "caution": "The crystal's structure or ground state is in some doubt; see the notes after the results.", "values": {"mean_charges_e": {"Sr": 1.63, "In": 1.99, "Ru": 2.14, "O": -1.23}, "mean_basin_volumes_Å3": {"Sr": 15.9, "In": 11.0, "Ru": 9.7, "O": 13.0}}, "structure": {"cell": {"a": 5.689, "b": 5.7, "c": 9.83, "beta": 125.15}, "sites": [["Sr", "4e", 0.2563, 0.0308, 0.7503], ["In", "2a", 0, 0, 0], ["Ru", "2d", 0.5, 0, 0.5], ["O", "4e", 0.1938, 0.0133, 0.262], ["O", "4e", 0.2639, 0.7054, 0.0352], ["O", "4e", 0.3333, 0.2274, 0.0365]], "relaxed_in": "r²SCAN", "starting_structure": "a calculated one from the Alexandria database"}, "ground_state": {"method": "r²SCAN", "program": "our DFT code", "energy_above_hull_meV_per_atom": 0, "magnetic_order": "antiferromagnetic"}, "notes_on_the_results": {"notes": ["The remaining notes are on the crystal's structure and ground state.", "Without a U, the gap in r²SCAN of a compound with moments on an open d shell can be several times too narrow.", "The ground state leaves out spin–orbit coupling, which is strong on Ru, and can change or remove the moments, and with them the order and any gap."]}, "run_times": {"this_property": ["Our DFT code, r²SCAN single point with Bader charges (40 atoms, 96 k-points, spin-polarised): 85 s on 16 vCPUs (AMD EPYC)."]}}